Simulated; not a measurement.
{"formula": "CsKMoBr6", "space_group": "P312", "property": "Bader charges", "method": {"name": "r²SCAN+U+rVV10 (U = 2.7 eV on Mo), with Bader's analysis of the density", "program": "our DFT code", "known_error": "In our tests on over 100 crystals, our DFT code's and VASP's mean charges of an element differed by 0.01 e in the median, and by about 0.3 e at most, in perchlorates, where our DFT code's match a calculation with all the electrons."}, "notes": ["A Bader charge is not an oxidation state: in a salt it's usually smaller, and in an alloy it also counts how the atoms share the space.", "Our own script averages the atoms' charges, and gives any maximum of the density on a bond between two like atoms of a non-metal or metalloid to those atoms.", "The remaining notes are on the crystal's structure and ground state.", "r²SCAN+U+rVV10 can choose the wrong magnetic order, or give one to a crystal that really has none."], "caution": "The crystal's structure or ground state is in some doubt; see the notes after the results.", "structure": {"cell": {"a": 7.86, "c": 6.81}, "sites": [["Cs", "1a", 0, 0, 0], ["K", "1d", "1/3", "2/3", 0.5], ["Mo", "1f", "2/3", "1/3", 0.5], ["Br", "6l", 0.4061, 0.0647, 0.7192]], "relaxed_in": "r²SCAN+U+rVV10 (U = 2.7 eV on Mo)", "starting_structure": "a calculated one from the Alexandria database"}, "values": {"mean_charges_e": {"Cs": 0.87, "K": 0.85, "Mo": 1.76, "Br": -0.58}, "mean_basin_volumes_Å3": {"Cs": 39.8, "K": 22.4, "Mo": 13.8, "Br": 41.4}}, "ground_state": {"method": "r²SCAN+U+rVV10", "program": "our DFT code", "energy_above_hull_meV_per_atom": 123, "magnetic_order": "antiferromagnetic", "kind_of_order_is_decided_in_this_method": false}, "notes_on_the_results": {"notes": ["The basins leave out 11% of the cell, where the density is under 0.001 electrons per bohr³.", "The remaining notes are on the crystal's structure and ground state.", "The magnetic order is undecided, since the lowest states are too close to rank with confidence.", "The gap depends on the order: in r²SCAN+U+rVV10 and on the same k-points, another state, with a net moment of 2.0 μB per formula unit, has a gap that is 0.20 eV narrower.", "The gap in r²SCAN+U+rVV10 may be too narrow, but a U on Mo or W can also open a gap in a crystal that is really a metal."]}, "run_times": {"this_property": ["Our DFT code, r²SCAN+U+rVV10 single point with Bader charges (18 atoms, 75 k-points, spin-polarised): 21 s on 16 vCPUs (AMD EPYC)."]}}